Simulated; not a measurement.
{"formula": "Ti2MnFeIr2Ga2", "space_group": "P-4m2", "property": "relaxed structure and formation energy", "method": {"name": "r²SCAN", "program": "dft", "known_error": "On magnetic metals in our tests, it missed measured formation enthalpies by 0.08 eV per atom and volumes by 2% on average."}, "notes": ["A learned potential took the relaxation's first steps, and DFT finished it. No distortion of lower symmetry was looked for, except any that an order of spins or orbitals brings, so the crystal may be unstable against one.", "The values with spin–orbit coupling rest on a further run, with no atom moved and the spins started along c. All the others leave it out.", "The hull is built from a list of measured and predicted phases of these elements, in the same method. Most of those were relaxed by a learned potential and then loosely by DFT, which in a few left the potential's cell as it was.", "In our tests the cohesive energies of 22 transition metals missed by 0.4 eV per atom on average, and a compound carries its elements' errors in proportion.", "The states at the Fermi level are averaged over about 0.1 eV.", "A label such as Ir1 counts that element's sites, in the structure's order.", "Our list of phases has no other structure of this formula, so none was compared.", "r²SCAN puts the magnetic metals Cr, Fe and Co too low in energy beside many of their compounds, so one that has been made can seem unstable, most of all where that element is among its competing phases. In our tests, the formation energies of CoSb, Co₂P, Zr₂Co, HfCo₂, FeGe, FeSi and Cr₃Si lay about 0.1 to 0.2 eV per atom above measured ones, but those of Pt's alloys with Cr or Fe (CrPt₃, FePt, FePt₃ and Fe₃Pt) lay about as far below.", "r²SCAN can give a metal moments that are too large, or that the real one lacks, and can choose the wrong order."], "caution": "Some of these results are doubtful; see the notes after them.", "structure": {"cell": {"a": 4.248, "c": 6.223}, "sites": [["Ti", "2g", 0, 0.5, 0.2633], ["Mn", "1a", 0, 0, 0], ["Fe", "1c", 0.5, 0.5, 0.5], ["Ir", "1b", 0.5, 0.5, 0], ["Ir", "1d", 0, 0, 0.5], ["Ga", "2g", 0, 0.5, 0.7435]], "relaxed_in": "r²SCAN", "before_relaxation": {"source": "a calculated one from the Open Quantum Materials Database", "space_group": "P-4m2", "cell": {"a": 4.251, "c": 6.006}, "sites": [["Ti", "2g", 0, 0.5, 0.2502], ["Mn", "1a", 0, 0, 0], ["Fe", "1c", 0.5, 0.5, 0.5], ["Ir", "1b", 0.5, 0.5, 0], ["Ir", "1d", 0, 0, 0.5], ["Ga", "2g", 0, 0.5, 0.7498]]}}, "values": {"formation_energy_eV_per_atom": -0.61, "energy_above_hull_meV_per_atom": 41, "cohesive_energy_eV_per_atom": 5.26, "band_gap_eV": 0.0, "states_at_fermi_level_per_eV_per_atom": 0.42, "unenhanced_sommerfeld_coefficient_mJ_per_K2_per_mol_of_atoms": 0.99, "density_g_per_cm3": 10.8, "volume_Å3_per_atom": 14.04, "magnetic_order": "ferrimagnetic", "kind_of_order_is_decided_in_this_method": false, "net_moment_μB_per_formula_unit": 3.18, "formation_energy_with_spin_orbit_eV_per_atom": -0.604, "band_gap_with_spin_orbit_eV": 0.0, "states_at_fermi_level_with_spin_orbit_per_eV_per_atom": 0.43, "dimensions_of_bonding": 3, "is_polar": false, "nearest_neighbours_Å": {"Ti–Fe": 2.58, "Ti–Ir": 2.58, "Fe–Ga": 2.61, "Ir–Ga": 2.61, "Mn–Ga": 2.66}, "neighbours": {"Ti": "2 Fe at 2.58 Å, 4 Ir (2 at 2.58 and 2 at 2.68 Å), 2 Mn at 2.68 Å and 5 Ga (1 at 2.99 and 4 at 3.00 Å)", "Mn": "4 Ga at 2.66 Å, 4 Ti at 2.68 Å and 4 Ir at 3.00 Å", "Fe": "4 Ti at 2.58 Å, 4 Ga at 2.61 Å and 4 Ir at 3.00 Å", "Ir1": "4 Ga at 2.66 Å, 4 Ti at 2.68 Å and 4 Mn at 3.00 Å", "Ir2": "4 Ti at 2.58 Å, 4 Ga at 2.61 Å and 4 Fe at 3.00 Å", "Ga": "2 Fe at 2.61 Å, 4 Ir (2 at 2.61 and 2 at 2.66 Å), 2 Mn at 2.66 Å and 5 Ti (1 at 2.99 and 4 at 3.00 Å)"}, "lowest_mixture_of_other_formulas": [{"formula": "TiIrGa", "space_group": "P-62m", "share_of_atoms": 0.675, "formation_energy_eV_per_atom": -0.865, "structure_is_from": "Alexandria"}, {"formula": "Fe", "share_of_atoms": 0.125}, {"formula": "Mn3Ga", "space_group": "P6_3/mmc", "share_of_atoms": 0.1, "formation_energy_eV_per_atom": -0.153, "structure_is_from": "the Materials Project"}, {"formula": "Mn3Ir", "space_group": "Pm-3m", "share_of_atoms": 0.05, "formation_energy_eV_per_atom": -0.363, "structure_is_by_analogy": true}, {"formula": "Ti2MnIr", "space_group": "Fm-3m", "share_of_atoms": 0.05, "formation_energy_eV_per_atom": -0.682, "structure_is_from": "the Materials Project"}], "energy_above_that_mixture_meV_per_atom": 41}, "notes_on_the_results": {"notes": ["The formation energy is relative to ω-Ti (lower in r²SCAN than its usual form), antiferromagnetic δ-Mn (lower in r²SCAN than its usual form), ferromagnetic bcc Fe, fcc Ir and α-Ga.", "The magnetic order is undecided, since the lowest states are too close to rank with confidence."]}, "run_times": {"relaxation_and_ground_state": ["The learned potential PET-OMat, first guess at the structure, which DFT may not use (8 atoms): 10 s on 4 vCPUs (AMD EPYC).", "r²SCAN single point, 12 runs (8 atoms, spin-polarised): from 29 s (96 k-points) to 2.6 min (810 k-points) on 4 vCPUs, summing to 15 min.", "r²SCAN single point, 13 runs (spin-polarised): from 9 s (16 atoms, 200 k-points, light settings) to 5.5 min (32 atoms, 200 k-points) on 16 vCPUs, summing to 18 min.", "r²SCAN relaxation, with its SCF unconverged (8 atoms, 392 k-points, spin-polarised): 52 s on 16 vCPUs (AMD EPYC).", "r²SCAN relaxation, 3 runs (spin-polarised): from 4.8 min (8 atoms, 392 k-points, 10 steps) to 13 min (32 atoms, 96 k-points, 5 steps) on 16 vCPUs, summing to 29 min.", "r²SCAN single point with band energies (16 atoms, 392 k-points, bands at 113 k-points, spin-polarised): 3.0 min on 16 vCPUs (AMD EPYC).", "r²SCAN single point with density of states (16 atoms, 5×5×5 k-mesh, 10×10×10 k-mesh for the density of states, spin-polarised): 2.0 min on 16 vCPUs (AMD EPYC).", "r²SCAN+SOC single point with density of states (16 atoms, 5×5×5 k-mesh, 10×10×10 k-mesh for the density of states): 12 min on 16 vCPUs (AMD EPYC).", "Together these used 18 vCPU-hours."]}}